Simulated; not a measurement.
{"material": "amorphous Al₀.₅Si₀.₅O₁.₅N₀.₁₇ on 4H-SiC", "family": "amorphous insulators on GaN and silicon carbide", "design": {"channel": "4H-SiC", "host": "Al", "guest": "Si", "share": 0.5, "nitrogen": 0.1}, "what": "one cell of amorphous Al₀.₅Si₀.₅O₁.₅N₀.₁₇", "formula": "Al23N7O70Si23", "method": "Quenched from the melt with the learned potential PET-MAD, which also gave the vibrations, and relaxed with its cell in r²SCAN (our DFT code). The gap with vibrations is from one snapshot, so its difference from the gap at rest is noisy. A gap is at Γ. It passes over one filled level for every 20 anions, and up to as many empty ones that are spread over fewer than ten atoms. The optical permittivity is from r²SCAN in VASP.", "check_against_measurements": {"summary": "Barriers for holes were compared with 18 photoemission values from three groups, mostly of simple oxides on GaN. A change of insulator within one group's values was 0.63 eV off, against 1.03 eV for predicting no change, but among the metal oxides alone it was hardly better than predicting no change. Barriers for electrons failed the same check (1.6 eV off, no better than no change), and oxynitrides, the interface's own dipole and the other properties are unchecked.", "properties": {"barrier for holes": {"bar": "missed, with an error in a change of 0.63 eV, where 0.5 was allowed and predicting no change gives 1.03", "least_change_taken_as_resolved": "0.65 eV"}}, "failed": {"barrier for electrons": "an error in a change of 1.63 eV, against a bar of 0.50 and 1.60 for predicting no change"}}, "known_limit": "Against 12 measured cases on GaN and SiC, ten of this method's conduction edges were within about 0.8 eV, as often high as low. MgO's was about 3 eV too low, and that of an oxide of Al and Ti 1.5 eV too high. So a change in the barrier for electrons between insulators was no better than predicting none.", "caveats": ["By our own rule, a cell is partly crystallised if its cations' strongest Bragg peak is over half a perfect crystal's. Glassy ones have 0.15 to 0.4 of it, and some lie between.", "The hybrid's gaps of these glasses can miss those of real films by about 2 eV either way. Silica's is 9.9 eV against a measured 8.9 (Afanas'ev and Stesmans, 2000), and MgO's barriers on GaN are 2.3 eV for holes and 0.1 for electrons, against a measured 1.2 and 2.8 (Supardan and colleagues, 2019)."], "quench_ps": 13.8, "partly_crystallised": false, "density_g_cm3": 2.606, "optical_permittivity_zz": 2.525, "gap_ev": {"r2scan": 4.547, "hse06": 5.588, "dielectric_dependent_pbe0": 7.783, "dielectric_dependent_pbe0_with_vibrations": 7.595}, "cations": {"Al": {"anions_around": 4.174, "median_bond_angstrom": 1.804}, "Si": {"anions_around": 4.0, "median_bond_angstrom": 1.627}}, "largest_force_left_ev_angstrom": 0.043, "structure_from_learned_potential": {"lattice_angstrom": [[11.728, 0.0, 0.0], [0.0, 11.728, 0.0], [0.0, 0.0, 11.728]], "sites_fractional": [["Al", 0.3919, 0.7537, 0.3458], ["O", 0.616, 0.2991, 0.5883], ["O", 0.0689, 0.8416, 0.4213], ["O", 0.5054, 0.1847, 0.1275], ["Si", 0.0253, 0.4079, 0.0209], ["Al", 0.0851, 0.7793, 0.2901], ["O", 0.893, 0.9704, 0.1524], ["Si", 0.5427, 0.4082, 0.6211], ["Si", 0.1795, 0.3435, 0.4897], ["Si", 0.7243, 0.961, 0.5596], ["Si", 0.2453, 0.9424, 0.2509], ["O", 0.7529, 0.0765, 0.6272], ["O", 0.8912, 0.3707, 0.9981], ["O", 0.0897, 0.3659, 0.3913], ["O", 0.0398, 0.0312, 0.5823], ["Al", 0.4165, 0.3319, 0.8283], ["Si", 0.6254, 0.9936, 0.9429], ["O", 0.9976, 0.2948, 0.7911], ["Al", 0.5259, 0.5521, 0.1872], ["Si", 0.1127, 0.9845, 0.6884], ["N", 0.7793, 0.5251, 0.8806], ["Si", 0.7513, 0.3078, 0.3456], ["O", 0.3341, 0.9876, 0.1608], ["O", 0.7101, 0.0564, 0.2415], ["O", 0.0766, 0.6646, 0.1925], ["O", 0.3081, 0.4761, 0.3223], ["O", 0.2891, 0.1167, 0.9761], ["O", 0.604, 0.4818, 0.719], ["O", 0.7073, 0.9279, 0.036], ["O", 0.6444, 0.2745, 0.2608], ["O", 0.2736, 0.2498, 0.4618], ["O", 0.5042, 0.6353, 0.3152], ["O", 0.2521, 0.4595, 0.5366], ["Si", 0.0141, 0.7608, 0.7781], ["O", 0.9264, 0.5206, 0.2888], ["O", 0.9163, 0.7398, 0.2915], ["O", 0.0357, 0.8932, 0.7556], ["N", 0.4442, 0.8339, 0.6714], ["O", 0.5042, 0.48, 0.4981], ["Al", 0.4039, 0.0781, 0.0655], ["Si", 0.4268, 0.71, 0.602], ["O", 0.4067, 0.0267, 0.551], ["O", 0.1051, 0.3171, 0.6056], ["Si", 0.7562, 0.9412, 0.1598], ["Al", 0.9919, 0.384, 0.2864], ["Al", 0.3589, 0.5236, 0.4496], ["O", 0.2837, 0.2497, 0.8095], ["Al", 0.5802, 0.3321, 0.1297], ["Al", 0.7429, 0.2197, 0.596], ["Si", 0.3546, 0.5305, 0.0113], ["O", 0.6985, 0.8494, 0.6277], ["O", 0.6513, 0.4815, 0.1464], ["O", 0.7326, 0.6576, 0.4024], ["O", 0.554, 0.6869, 0.5549], ["O", 0.4162, 0.383, 0.6824], ["Al", 0.297, 0.4859, 0.6812], ["O", 0.8759, 0.2866, 0.589], ["O", 0.6217, 0.691, 0.8031], ["Si", 0.9028, 0.5841, 0.6338], ["Al", 0.9907, 0.9552, 0.4655], ["O", 0.3722, 0.0378, 0.7734], ["O", 0.2659, 0.6131, 0.9496], ["O", 0.2303, 0.925, 0.6449], ["O", 0.2757, 0.4544, 0.1004], ["Al", 0.5977, 0.8213, 0.7344], ["Al", 0.3063, 0.1662, 0.3437], ["O", 0.9378, 0.4653, 0.7065], ["Al", 0.1476, 0.3227, 0.8266], ["Al", 0.8077, 0.0654, 0.3665], ["N", 0.2778, 0.2564, 0.2159], ["O", 0.1308, 0.6938, 0.8075], ["O", 0.2372, 0.0348, 0.3512], ["O", 0.105, 0.9227, 0.2088], ["Si", 0.9793, 0.3356, 0.6576], ["O", 0.6881, 0.1184, 0.9368], ["Si", 0.2763, 0.1105, 0.8395], ["O", 0.7283, 0.4313, 0.4023], ["Si", 0.6902, 0.5788, 0.7726], ["Al", 0.5938, 0.6065, 0.4415], ["N", 0.0387, 0.5298, 0.9473], ["Si", 0.4847, 0.9966, 0.4428], ["O", 0.7574, 0.2888, 0.8018], ["O", 0.5021, 0.9966, 0.9993], ["O", 0.4658, 0.4066, 0.1989], ["Al", 0.8631, 0.3891, 0.8426], ["O", 0.6673, 0.3324, 0.0049], ["Al", 0.1554, 0.2453, 0.1175], ["Al", 0.8296, 0.5416, 0.4018], ["O", 0.1194, 0.3066, 0.9766], ["Al", 0.9019, 0.6198, 0.9471], ["N", 0.1952, 0.4632, 0.7887], ["Al", 0.7605, 0.4766, 0.0387], ["O", 0.7528, 0.1939, 0.4298], ["O", 0.416, 0.4372, 0.9302], ["O", 0.059, 0.3747, 0.1539], ["O", 0.6214, 0.9334, 0.824], ["Si", 0.6609, 0.2446, 0.892], ["O", 0.9716, 0.6978, 0.6615], ["O", 0.1514, 0.0803, 0.7855], ["Si", 0.1573, 0.5749, 0.8727], ["O", 0.457, 0.88, 0.3779], ["O", 0.4441, 0.6079, 0.0814], ["O", 0.3526, 0.6786, 0.4731], ["O", 0.7702, 0.6007, 0.6593], ["Si", 0.3252, 0.393, 0.2138], ["O", 0.8702, 0.3002, 0.2804], ["O", 0.7194, 0.8404, 0.2425], ["O", 0.9222, 0.7456, 0.8772], ["Al", 0.5778, 0.1379, 0.2499], ["O", 0.3696, 0.6109, 0.6746], ["O", 0.5329, 0.2466, 0.8435], ["Al", 0.7941, 0.7952, 0.3612], ["O", 0.6188, 0.0001, 0.4708], ["O", 0.9282, 0.5466, 0.5069], ["O", 0.0642, 0.1322, 0.1448], ["Si", 0.3648, 0.952, 0.6629], ["O", 0.9626, 0.058, 0.3381], ["Si", 0.0068, 0.0273, 0.2061], ["Si", 0.9417, 0.6326, 0.1994], ["N", 0.8558, 0.5992, 0.0924], ["O", 0.2606, 0.8043, 0.2826], ["N", 0.8265, 0.9303, 0.4523], ["O", 0.466, 0.1076, 0.3508]]}, "structure_after_r2scan": {"lattice_angstrom": [[11.476, 0.109, -0.083], [0.109, 11.519, -0.342], [-0.083, -0.342, 11.986]], "sites_fractional": [["Al", 0.3969, 0.7465, 0.3522], ["O", 0.6067, 0.2836, 0.5901], ["O", 0.0802, 0.8378, 0.4174], ["O", 0.514, 0.1743, 0.1339], ["Si", 0.0265, 0.4049, 0.0252], ["Al", 0.0899, 0.7731, 0.2863], ["O", 0.8896, 0.9625, 0.1498], ["Si", 0.5349, 0.4005, 0.617], ["Si", 0.1717, 0.3412, 0.4866], ["Si", 0.7298, 0.9677, 0.5585], ["Si", 0.2504, 0.9321, 0.2439], ["O", 0.7658, 0.0822, 0.6322], ["O", 0.8889, 0.3645, 0.9993], ["O", 0.0771, 0.3688, 0.3939], ["O", 0.0304, 0.0203, 0.5939], ["Al", 0.4117, 0.3458, 0.8282], ["Si", 0.6185, 0.9888, 0.9412], ["O", 0.9936, 0.3196, 0.7847], ["Al", 0.528, 0.5496, 0.1919], ["Si", 0.1077, 0.9844, 0.699], ["N", 0.7827, 0.5136, 0.8727], ["Si", 0.7494, 0.3146, 0.3574], ["O", 0.3367, 0.9772, 0.1545], ["O", 0.7119, 0.0589, 0.2488], ["O", 0.0769, 0.6534, 0.1899], ["O", 0.3009, 0.4689, 0.3189], ["O", 0.2749, 0.1204, 0.9857], ["O", 0.6083, 0.4768, 0.7089], ["O", 0.6888, 0.9291, 0.0439], ["O", 0.6379, 0.2815, 0.2743], ["O", 0.2725, 0.2517, 0.4498], ["O", 0.506, 0.6238, 0.3242], ["O", 0.2421, 0.4612, 0.5364], ["Si", 0.0106, 0.7694, 0.7889], ["O", 0.9171, 0.5225, 0.2779], ["O", 0.9143, 0.7459, 0.2845], ["O", 0.0424, 0.904, 0.7836], ["N", 0.4517, 0.8352, 0.6646], ["O", 0.4945, 0.4638, 0.497], ["Al", 0.4019, 0.076, 0.0709], ["Si", 0.4302, 0.7047, 0.5999], ["O", 0.3987, 0.0295, 0.5564], ["O", 0.1016, 0.3021, 0.5969], ["Si", 0.7498, 0.9396, 0.1619], ["Al", 0.9906, 0.3847, 0.2793], ["Al", 0.3509, 0.5163, 0.448], ["O", 0.2871, 0.2522, 0.8229], ["Al", 0.5872, 0.3254, 0.135], ["Al", 0.742, 0.2297, 0.6348], ["Si", 0.3551, 0.5383, 0.0202], ["O", 0.7058, 0.8529, 0.6182], ["O", 0.658, 0.4771, 0.1525], ["O", 0.7268, 0.6687, 0.3976], ["O", 0.56, 0.6677, 0.5591], ["O", 0.4105, 0.3835, 0.6832], ["Al", 0.291, 0.4906, 0.6787], ["O", 0.8595, 0.3211, 0.6111], ["O", 0.6359, 0.6911, 0.7914], ["Si", 0.9206, 0.6045, 0.6205], ["Al", 0.9953, 0.9498, 0.4664], ["O", 0.3715, 0.0376, 0.779], ["O", 0.2635, 0.6226, 0.9616], ["O", 0.2271, 0.9217, 0.6528], ["O", 0.2749, 0.4541, 0.0958], ["Al", 0.6091, 0.8188, 0.7227], ["Al", 0.3046, 0.1654, 0.3317], ["O", 0.998, 0.4985, 0.6699], ["Al", 0.147, 0.3267, 0.8313], ["Al", 0.8148, 0.0725, 0.3693], ["N", 0.2808, 0.2466, 0.2017], ["O", 0.1245, 0.689, 0.8125], ["O", 0.2378, 0.0323, 0.3412], ["O", 0.107, 0.9098, 0.204], ["Si", 0.9848, 0.3594, 0.6529], ["O", 0.6831, 0.1145, 0.9414], ["Si", 0.2756, 0.1141, 0.8461], ["O", 0.7227, 0.4495, 0.4116], ["Si", 0.7013, 0.5716, 0.7623], ["Al", 0.603, 0.5854, 0.4424], ["N", 0.0413, 0.523, 0.9494], ["Si", 0.4811, 0.0009, 0.45], ["O", 0.7489, 0.2687, 0.7993], ["O", 0.4855, 0.001, 0.9763], ["O", 0.4647, 0.4043, 0.1914], ["Al", 0.8566, 0.368, 0.8514], ["O", 0.663, 0.3302, 0.0034], ["Al", 0.1701, 0.211, 0.0896], ["Al", 0.8325, 0.5579, 0.3946], ["O", 0.1147, 0.2961, 0.9724], ["Al", 0.9014, 0.6154, 0.9434], ["N", 0.2087, 0.4616, 0.7966], ["Al", 0.7579, 0.4758, 0.0373], ["O", 0.7618, 0.2032, 0.4343], ["O", 0.4267, 0.45, 0.9354], ["O", 0.0585, 0.376, 0.1524], ["O", 0.6334, 0.9269, 0.8231], ["Si", 0.6502, 0.2364, 0.8931], ["O", 0.9663, 0.7297, 0.6635], ["O", 0.1474, 0.0941, 0.788], ["Si", 0.1584, 0.5753, 0.8802], ["O", 0.4593, 0.8778, 0.3849], ["O", 0.4421, 0.6167, 0.0981], ["O", 0.3522, 0.6754, 0.4739], ["O", 0.7884, 0.5846, 0.6563], ["Si", 0.321, 0.3887, 0.2052], ["O", 0.8637, 0.3069, 0.2835], ["O", 0.7103, 0.84, 0.2384], ["O", 0.9162, 0.744, 0.8804], ["Al", 0.5769, 0.1401, 0.2627], ["O", 0.3646, 0.6157, 0.6725], ["O", 0.5236, 0.2456, 0.8401], ["Al", 0.7876, 0.8009, 0.3554], ["O", 0.6171, 0.011, 0.4804], ["O", 0.9368, 0.5887, 0.4898], ["O", 0.0648, 0.1189, 0.1377], ["Si", 0.3647, 0.9526, 0.6636], ["O", 0.9694, 0.0552, 0.3351], ["Si", 0.0078, 0.0192, 0.2034], ["Si", 0.9374, 0.6322, 0.1936], ["N", 0.8514, 0.602, 0.0842], ["O", 0.269, 0.7949, 0.2777], ["N", 0.8287, 0.936, 0.4485], ["O", 0.4629, 0.1074, 0.3557]]}, "run_times": ["r²SCAN and HSE06 on the channel's crystal in our DFT code (8 atoms): 8 s on 16 vCPUs (Intel Xeon).", "melt, quench and vibrations of the glass with PET-MAD, 6 runs (123 atoms): 2,632 to 2,763 s each on 4 vCPUs (AMD EPYC).", "r²SCAN relaxation of the glass in our DFT code, 6 runs (123 atoms): 181 to 323 s each on 16 vCPUs (AMD EPYC, Intel Xeon).", "levels of the glass in our DFT code, once with HSE06 and twice with dielectric-dependent PBE0, 6 runs (123 atoms): 155 to 327 s each on 16 vCPUs (AMD EPYC).", "melt and quench of the insulator on the channel with PET-MAD, 10 runs (292 atoms): 1,118 to 3,068 s each on 16 vCPUs (AMD EPYC).", "r²SCAN relaxation of the stack in our DFT code, 10 runs (388 atoms): 164 to 486 s each on 16 vCPUs (AMD EPYC, Intel Xeon)."]}